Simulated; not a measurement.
{"material": "amorphous SiO₂/largely crystalline HfO₂ with an oxide layer of 50% Na and 50% Tc, at 10.9×10¹⁴ cations/cm²", "family": "thinner and thicker dipole layers between amorphous silica and largely crystalline hafnia", "design": {"dopant": "Na", "codopant": "Tc", "share": 50, "cations": 12}, "added_cations_1e14_per_cm2": {"Na": 5.44, "Tc": 5.44}, "method": "Learned potentials made this structure. NEP89 quenched the two films, and PET-MAD relaxed them, and then, with every mass set to 25 u, melted the middle of the stack at 5000 K, held it at 3200 K for 4.5 ps, cooled it to 1400 K in 9 ps and then to 100 K, and relaxed it. r²SCAN at 500 eV (PAW, Γ point, dipole correction) then relaxed it for up to 12 steps, towards 0.12 eV/Å. Atoms tagged 0 stayed where the potentials put them, and those tagged 2 moved as one body. The undoped stacks' and crystalline oxides' values were calculated beforehand in the DFT code, with the same PAW files. A threshold shift is the vacuum step of a blank, which is the same stack with a layer of HfO₂, less this stack's. In trials with Tc alone, at eight cations a cell, no chain of bonds joined the silica to the hafnia in 8 of 11 cells. The shift of such a cell is that of two separate faces with the oxide between them, and not of a bonded gate stack. The blank's layer has as many cations as this one. What HSE06 adds to the blank is taken from a blank with eight. No cell was tested for whether bonds still join the silica to the hafnia.", "check_against_measurements": "At this dose the method failed its check. With La, Al and Y, mean shifts from the blank were 0.37 V off, where predicting no shift gives 0.29, though the three came out in the measured order. From the stack with no layer, which wasn't the check's zero, they were 0.20 V off. The measured values were interpolated or scaled from other doses, and the other elements and quantities are unchecked at this one. No measured shift was compared for Na. No measured shift was compared for Tc.", "limits": "There is no silicon channel, gate metal or fixed charge, and the layer was put at the interface by hand. The potentials have no explicit long-range electrostatics. PET-MAD's energies favour large dipoles more than r²SCAN's do, so it probably exaggerates differences between layers. The slab's free faces can set its gap. The melt's height is fixed by an assumed volume for each oxide, which the added thickness mostly repeats.", "note": "This is one small glass. Its step scatters from glass to glass by 0.6 to 1.2 V, depending on the layer, so only the mean of many is a prediction. A state's shares are as the DFT code divides it among the atoms, and another division would give other shares.", "zero_of_the_shifts": "The blank only adds HfO₂ to HfO₂, which should shift nothing, yet its vacuum step lies 0.41 ± 0.05 V from that of the stack with no layer, for an unknown cause. So the zero of these shifts is unsure by about that much, and those from the blank were mostly more negative than the measured ones.", "r2SCAN": {"vacuum_step_hafnia_less_silica_eV": -1.302, "slab_gap_eV": 0.833, "highest_filled_state_shares": {"O": 0.93, "Si": 0.05, "Hf": 0.0, "Tc": 0.0, "Na": 0.01}, "lowest_empty_state_shares": {"O": 0.49, "Si": 0.0, "Hf": 0.02, "Tc": 0.49, "Na": 0.0}, "threshold_shift_V": -0.502, "largest_force_left_eV_per_angstrom": 0.116, "dopants": {"Na": {"effective_coordination_number": 4.53, "oxygen_bond_angstrom": 2.369, "share_of_its_oxygens_on_Si": 0.43, "share_of_its_oxygens_on_Hf": 0.29}, "Tc": {"effective_coordination_number": 3.96, "oxygen_bond_angstrom": 1.725, "share_of_its_oxygens_on_Si": 0.08, "share_of_its_oxygens_on_Hf": 0.32}}, "Si_O_Si_bridges": 45, "oxygens_on_one_Si": 6, "O_O_bonds": 0}, "structure_from_the_learned_potentials": {"cell_angstrom": [10.5, 10.5, 32.0], "elements": "O O Si O O O O Si O O O Si O O O Si O Si Si O O O O O O O Si O Si Si O O O Si O O Si O Si O Si O O O O Si O O Si O Si O O O O Si O O Si O O Si Si O O Si Si O Si Si O O O O Hf O O O O O O O O O Hf Hf O Hf Hf O O Hf O Hf O O O Hf O Hf Hf O O O O O O Hf Hf O O O Hf Hf O O Hf O Hf O O Hf O O O Hf O O O O Hf Hf O Hf O O O Hf O O O O Hf Hf O O O O O O Tc O O Tc O O Na Na Tc O O O O O O O Na O Na Tc O Na O Tc O O Na O O Tc", "tags": "100010011000011001001011001001101010111110011001111100111000010011110011221211122212221211122112112121212221221112121211222212211112221121112121111111111111111111111111111111111111", "positions_angstrom": [[6.477, 9.53, 9.746], [10.329, 9.98, 5.449], [3.38, 1.358, 6.152], [6.757, 5.049, 8.346], [0.77, 9.294, 9.898], [6.169, 8.656, 5.649], [4.841, 9.188, 7.831], [3.537, 7.859, 11.671], [1.452, 3.026, 12.516], [3.032, 5.545, 5.224], [8.821, 7.913, 5.525], [7.364, 7.682, 6.192], [7.902, 3.769, 6.377], [7.673, 7.374, 10.312], [2.784, 2.418, 10.278], [0.332, 0.782, 6.268], [10.494, 8.426, 7.558], [3.964, 2.14, 9.203], [10.331, 9.633, 8.647], [9.469, 2.91, 8.373], [9.179, 5.328, 9.874], [4.723, 3.605, 8.974], [6.371, 4.563, 10.83], [4.602, 0.72, 9.78], [10.488, 4.592, 6.669], [1.016, 7.548, 5.258], [9.966, 3.935, 9.573], [3.54, 8.05, 5.886], [9.413, 3.357, 6.813], [4.256, 5.165, 13.032], [2.014, 10.482, 14.669], [0.295, 0.471, 7.871], [9.65, 1.361, 12.789], [10.304, 8.426, 5.927], [4.315, 6.459, 11.891], [1.853, 0.997, 5.832], [0.762, 8.45, 11.286], [5.855, 5.015, 13.365], [2.864, 2.545, 11.902], [7.48, 3.018, 12.732], [2.409, 10.174, 13.126], [9.912, 2.078, 5.945], [6.963, 6.157, 5.889], [7.068, 2.407, 9.37], [0.924, 4.536, 9.136], [3.625, 4.202, 5.99], [1.872, 6.428, 7.389], [2.019, 7.44, 11.287], [7.636, 8.562, 9.226], [4.168, 8.549, 10.299], [6.336, 3.764, 9.394], [1.036, 9.58, 12.423], [3.558, 1.579, 7.759], [3.666, 2.724, 5.301], [3.928, 3.702, 12.258], [4.92, 9.692, 9.398], [3.506, 8.971, 12.86], [4.324, 0.111, 5.685], [2.386, 6.914, 5.906], [5.187, 4.408, 6.358], [7.48, 7.823, 7.792], [8.796, 6.425, 11.013], [4.714, 9.126, 6.23], [2.556, 3.998, 7.214], [9.808, 3.664, 13.678], [10.363, 2.763, 12.45], [7.001, 4.512, 12.351], [3.06, 1.026, 12.488], [6.7, 4.818, 6.735], [1.29, 4.928, 7.625], [9.961, 7.49, 11.444], [8.836, 9.647, 9.216], [6.311, 5.753, 26.712], [1.06, 8.507, 24.951], [2.666, 3.499, 21.32], [1.052, 5.78, 24.76], [2.808, 4.915, 23.053], [8.116, 9.538, 21.345], [6.625, 9.151, 19.324], [4.564, 8.509, 24.939], [4.563, 0.534, 24.754], [6.311, 0.503, 26.707], [6.608, 5.662, 18.929], [2.808, 5.755, 26.705], [9.813, 9.627, 25.248], [8.059, 1.79, 26.344], [6.382, 9.642, 23.183], [8.059, 7.039, 26.341], [1.892, 0.989, 19.493], [0.984, 10.164, 20.963], [4.721, 9.954, 21.207], [4.56, 1.792, 26.338], [4.559, 3.258, 24.949], [0.545, 0.059, 15.962], [6.291, 4.526, 23.165], [9.81, 8.192, 26.776], [2.802, 10.01, 22.931], [4.384, 0.987, 22.529], [6.308, 8.194, 26.763], [6.212, 8.65, 21.493], [4.56, 7.044, 26.333], [0.942, 0.965, 17.722], [6.308, 2.944, 26.773], [2.715, 2.187, 22.958], [1.056, 3.255, 24.948], [9.808, 5.75, 26.712], [8.066, 8.504, 24.951], [7.966, 0.686, 22.696], [9.806, 4.374, 25.241], [9.807, 2.942, 26.769], [6.286, 1.646, 22.363], [9.454, 6.826, 21.981], [8.068, 5.406, 22.625], [2.807, 4.375, 25.241], [9.944, 9.782, 23.136], [2.814, 8.194, 26.762], [10.079, 8.664, 21.512], [9.814, 0.502, 26.72], [0.911, 1.012, 22.642], [8.313, 10.067, 17.321], [2.808, 2.943, 26.768], [2.813, 9.627, 25.237], [8.066, 0.528, 24.763], [4.562, 5.779, 24.756], [8.687, 3.997, 18.214], [1.059, 1.791, 26.34], [2.815, 0.503, 26.705], [3.649, 7.436, 17.458], [9.739, 9.221, 15.173], [9.618, 8.816, 19.389], [4.74, 5.699, 22.525], [6.31, 4.376, 25.243], [8.057, 3.251, 24.949], [1.057, 7.041, 26.34], [9.841, 4.589, 23.168], [8.376, 0.924, 19.574], [8.058, 5.778, 24.759], [0.869, 5.836, 22.564], [7.799, 3.318, 15.415], [1.364, 7.753, 22.082], [1.056, 0.532, 24.759], [2.965, 9.846, 19.342], [6.317, 9.627, 25.238], [2.871, 8.898, 21.133], [6.634, 6.803, 22.124], [4.376, 4.569, 20.979], [9.95, 3.066, 10.907], [7.57, 7.546, 14.46], [4.03, 1.718, 17.271], [3.253, 5.497, 14.162], [7.367, 4.177, 19.26], [10.081, 6.43, 14.764], [8.651, 7.246, 16.972], [8.237, 9.838, 18.986], [1.284, 4.897, 20.956], [2.051, 3.282, 16.035], [10.393, 3.118, 17.12], [4.408, 5.992, 19.193], [3.182, 3.198, 17.316], [1.173, 8.775, 17.002], [7.486, 0.875, 14.242], [1.884, 7.467, 19.56], [8.203, 5.641, 12.284], [4.244, 4.512, 17.284], [7.972, 4.251, 20.917], [6.282, 2.891, 19.032], [5.092, 0.681, 19.171], [9.819, 1.572, 15.479], [1.216, 4.865, 14.345], [8.992, 7.596, 15.348], [1.356, 5.992, 17.296], [7.964, 1.235, 10.962], [2.325, 3.197, 18.866], [8.479, 2.231, 14.316], [9.582, 1.777, 22.68], [4.295, 7.439, 21.443], [5.211, 6.307, 9.768], [1.075, 2.16, 20.936], [3.632, 1.716, 20.634], [1.998, 7.469, 17.821]]}, "structure_after_r2SCAN": {"cell_angstrom": [10.5, 10.5, 32.0], "elements": "O O Si O O O O Si O O O Si O O O Si O Si Si O O O O O O O Si O Si Si O O O Si O O Si O Si O Si O O O O Si O O Si O Si O O O O Si O O Si O O Si Si O O Si Si O Si Si O O O O Hf O O O O O O O O O Hf Hf O Hf Hf O O Hf O Hf O O O Hf O Hf Hf O O O O O O Hf Hf O O O Hf Hf O O Hf O Hf O O Hf O O O Hf O O O O Hf Hf O Hf O O O Hf O O O O Hf Hf O O O O O O Tc O O Tc O O Na Na Tc O O O O O O O Na O Na Tc O Na O Tc O O Na O O Tc", "tags": "100010011000011001001011001001101010111110011001111100111000010011110011221211122212221211122112112121212221221112121211222212211112221121112121111111111111111111111111111111111111", "positions_angstrom": [[6.472, 9.52, 9.741], [10.329, 9.98, 5.449], [3.38, 1.358, 6.152], [6.757, 5.049, 8.346], [0.78, 9.289, 9.887], [6.169, 8.656, 5.649], [4.841, 9.188, 7.831], [3.548, 7.849, 11.65], [1.433, 2.972, 12.518], [3.032, 5.545, 5.224], [8.821, 7.913, 5.525], [7.364, 7.682, 6.192], [7.902, 3.769, 6.377], [7.684, 7.386, 10.306], [2.772, 2.418, 10.261], [0.332, 0.782, 6.268], [10.494, 8.426, 7.558], [3.966, 2.146, 9.198], [10.331, 9.633, 8.647], [9.469, 2.91, 8.373], [9.181, 5.344, 9.847], [4.723, 3.605, 8.974], [6.354, 4.591, 10.816], [4.613, 0.729, 9.776], [10.488, 4.592, 6.669], [1.016, 7.548, 5.258], [9.965, 3.941, 9.564], [3.54, 8.05, 5.886], [9.413, 3.357, 6.813], [4.244, 5.175, 12.997], [2.026, 10.48, 14.619], [0.295, 0.471, 7.871], [9.597, 1.34, 12.735], [10.304, 8.426, 5.927], [4.345, 6.462, 11.858], [1.853, 0.997, 5.832], [0.777, 8.442, 11.269], [5.84, 4.998, 13.352], [2.852, 2.538, 11.885], [7.466, 3.02, 12.665], [2.438, 10.165, 13.083], [9.912, 2.078, 5.945], [6.963, 6.157, 5.889], [7.068, 2.427, 9.38], [0.927, 4.533, 9.136], [3.625, 4.202, 5.99], [1.872, 6.428, 7.389], [2.03, 7.43, 11.274], [7.642, 8.574, 9.215], [4.166, 8.56, 10.288], [6.324, 3.777, 9.39], [1.056, 9.573, 12.401], [3.558, 1.579, 7.759], [3.666, 2.724, 5.301], [3.905, 3.706, 12.242], [4.916, 9.702, 9.388], [3.531, 8.96, 12.843], [4.324, 0.111, 5.685], [2.386, 6.914, 5.906], [5.187, 4.408, 6.358], [7.48, 7.823, 7.792], [8.807, 6.427, 10.997], [4.714, 9.126, 6.23], [2.556, 3.998, 7.214], [9.777, 3.63, 13.678], [10.337, 2.736, 12.443], [6.987, 4.527, 12.326], [3.086, 1.017, 12.451], [6.7, 4.818, 6.735], [1.29, 4.928, 7.625], [9.973, 7.486, 11.428], [8.837, 9.655, 9.217], [6.12, 5.696, 26.491], [0.87, 8.45, 24.73], [2.488, 3.448, 21.106], [0.862, 5.723, 24.539], [2.622, 4.844, 22.829], [7.929, 9.468, 21.112], [6.419, 9.037, 19.138], [4.374, 8.452, 24.718], [4.373, 0.477, 24.533], [6.12, 0.446, 26.486], [6.552, 5.532, 18.666], [2.618, 5.698, 26.485], [9.623, 9.57, 25.028], [7.868, 1.733, 26.123], [6.21, 9.56, 22.967], [7.869, 6.982, 26.12], [1.745, 0.922, 19.314], [0.811, 10.097, 20.752], [4.534, 9.882, 21.004], [4.37, 1.735, 26.117], [4.369, 3.201, 24.728], [0.481, 0.05, 15.802], [6.105, 4.471, 22.946], [9.62, 8.135, 26.555], [2.615, 9.943, 22.729], [4.201, 0.916, 22.321], [6.118, 8.138, 26.542], [6.02, 8.579, 21.281], [4.37, 6.987, 26.112], [0.836, 0.945, 17.539], [6.118, 2.888, 26.552], [2.538, 2.127, 22.746], [0.866, 3.198, 24.727], [9.617, 5.693, 26.491], [7.876, 8.447, 24.73], [7.785, 0.612, 22.474], [9.615, 4.317, 25.02], [9.617, 2.886, 26.548], [6.101, 1.575, 22.175], [9.268, 6.761, 21.758], [7.884, 5.343, 22.406], [2.616, 4.318, 25.02], [9.745, 9.71, 22.913], [2.623, 8.137, 26.542], [9.892, 8.597, 21.29], [9.623, 0.445, 26.499], [0.726, 0.95, 22.429], [8.032, 9.982, 17.142], [2.617, 2.887, 26.547], [2.623, 9.57, 25.016], [7.876, 0.472, 24.542], [4.371, 5.722, 24.535], [8.602, 3.784, 18.054], [0.868, 1.734, 26.119], [2.624, 0.446, 26.484], [3.523, 7.421, 17.24], [9.601, 9.272, 15.037], [9.427, 8.766, 19.174], [4.559, 5.634, 22.298], [6.12, 4.319, 25.022], [7.866, 3.194, 24.728], [0.867, 6.984, 26.119], [9.65, 4.531, 22.952], [8.166, 0.851, 19.396], [7.867, 5.722, 24.538], [0.675, 5.771, 22.339], [7.651, 3.281, 15.345], [1.176, 7.684, 21.855], [0.865, 0.475, 24.538], [2.78, 9.754, 19.128], [6.126, 9.57, 25.017], [2.692, 8.826, 20.933], [6.447, 6.716, 21.862], [4.196, 4.524, 20.744], [9.947, 3.101, 10.91], [7.473, 7.607, 14.234], [4.0, 1.678, 17.023], [3.228, 5.539, 14.104], [7.255, 4.034, 19.048], [10.022, 6.541, 14.481], [8.561, 7.188, 16.733], [8.017, 9.768, 18.804], [1.095, 4.83, 20.737], [2.008, 3.235, 15.821], [10.399, 3.158, 16.948], [4.358, 5.95, 18.935], [3.138, 3.144, 17.099], [1.014, 8.735, 16.846], [7.398, 0.864, 14.14], [1.742, 7.361, 19.334], [8.199, 5.641, 12.26], [4.184, 4.467, 17.081], [7.813, 4.136, 20.718], [6.135, 2.78, 18.838], [4.892, 0.53, 18.925], [9.713, 1.568, 15.409], [1.172, 4.937, 14.23], [8.889, 7.628, 15.132], [1.231, 5.958, 17.03], [7.919, 1.245, 10.991], [2.252, 3.129, 18.633], [8.384, 2.216, 14.266], [9.397, 1.704, 22.461], [4.114, 7.376, 21.236], [5.448, 6.45, 9.831], [0.902, 2.103, 20.725], [3.458, 1.64, 20.423], [1.876, 7.417, 17.604]]}, "run_times": ["melt and quench of 2 cells with the learned potential PET-MAD, 64 runs (180 atoms): 3,535 to 6,091 s each on 4 vCPUs (AMD EPYC).", "r²SCAN relaxation, 128 runs (180 atoms): 208 to 1,401 s each on 16 vCPUs (AMD EPYC, Intel Xeon).", "HSE06 single point (180 atoms): 2,008 s on 16 vCPUs (AMD EPYC)."]}